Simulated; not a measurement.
{"formula": "MgCrVO4", "space_group": "Imma", "property": "Bader charges", "method": {"name": "r²SCAN+U (U = 1 eV on Cr and 1 eV on V), with Bader's analysis of the density", "program": "our DFT code", "known_error": "In our tests on over 100 crystals, our DFT code's and VASP's mean charges of an element differed by 0.01 e in the median, and by about 0.3 e at most, in perchlorates, where our DFT code's match a calculation with all the electrons."}, "notes": ["A Bader charge is not an oxidation state: in a salt it's usually smaller, and in an alloy it also counts how the atoms share the space.", "Our own script averages the atoms' charges, and gives any maximum of the density on a bond between two like atoms of a non-metal or metalloid to those atoms.", "The remaining notes are on the crystal's structure and ground state.", "In our tests on oxides, the gap in r²SCAN with a U missed measured ones by 0.5 eV on average, and was about as often too wide as too narrow.", "r²SCAN+U can choose the wrong magnetic order, or give one to a crystal that really has none."], "structure": {"cell": {"a": 5.907, "b": 5.941, "c": 8.407}, "sites": [["Mg", "4e", 0, 0.25, 0.6263], ["Cr", "4a", 0, 0, 0], ["V", "4c", 0.25, 0.25, 0.25], ["O", "8h", 0, 0.0201, 0.2384], ["O", "8i", 0.2268, 0.25, 0.0075]], "relaxed_in": "r²SCAN+U (U = 1 eV on Cr and 1 eV on V)", "starting_structure": "a calculated one from the Materials Project"}, "values": {"mean_charges_e": {"Mg": 1.75, "Cr": 1.85, "V": 1.94, "O": -1.38}, "mean_basin_volumes_Å3": {"Mg": 5.2, "Cr": 7.7, "V": 7.8, "O": 13.3}}, "ground_state": {"method": "r²SCAN+U", "program": "our DFT code", "energy_above_hull_meV_per_atom": 5, "magnetic_order": "ferrimagnetic"}, "run_times": {"this_property": ["Our DFT code, r²SCAN+U single point with Bader charges (14 atoms, 280 k-points, spin-polarised): 34 s on 16 vCPUs (AMD EPYC)."]}}